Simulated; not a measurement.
{"title": "CH₃* + H* → CH₂* + H₂(g), at the two atoms of one dimer (Si–CH₃ and Si–H) on otherwise H-covered 3C-SiC(001)-2×1", "sort": "elimination from an adsorbed fragment", "process": "epitaxy on 3C-SiC from the vapour, or its doping, pretreatment or contamination", "equation": "CH₃* + H* → CH₂* + H₂(g)", "surface": "H-covered 3C-SiC(001)-2×1: rows of dimers, eight to a cell, on the face that ends in Si. Each dangling bond bears H, except at the reacting site. The site is the two atoms of one dimer (Si and Si), of which the first bears CH₃ and the second H. In the equation, * marks a group on the surface.", "series": [{"series": "elimination from an adsorbed fragment, as the reaction changes (crystal: 3C-SiC; face: (001)-2×1; cover of the other sites: H; site: the two atoms of one dimer)", "what_changes": "the reaction", "here": "CH₃* + H* → CH₂* + H₂(g), at the two atoms of one dimer (Si–CH₃ and Si–H)"}], "method": {"slab": "The slab has 7 atomic layers, and was built at the bulk's r²SCAN+rVV10 lattice constants. Its lowest two layers are held, as is the underside's ending of H on dimers. The top's reconstruction and cover were chosen, and weren't tested against others. For this record DFT relaxed all but the 48 held atoms of the slab's 147 (Si₆₄C₄₉H₃₄), in a periodic cell of 12.31 by 12.31 Å at 90° (1.52 nm²) that is 25 Å high.", "dft": "Plane-wave PAW DFT in our DFT code, with a cutoff of 510 eV (around which the plane waves fade out), a 2×2 mesh of k-points shifted from Γ by 0.5 and 0.5 of a step, Gaussian smearing of 0.02 eV and a dipole correction. Each gas is one molecule in a box, at the same cutoff. Structures were converged on r²SCAN+rVV10's own forces, to 0.03 eV/Å unless a doubt says otherwise, by our optimiser, in which a learned potential only chooses the next point. Each energy is then a single point with a search for lower electronic states, magnetic ones included. The values in HSE06-D3(BJ), rev-vdW-DF2, RPBE and ωB97M-V are such single points on r²SCAN+rVV10's structures, and not those methods' own minima or saddles. RPBE has no dispersion term, so can put a state that dispersion binds, as it does a large adsorbed molecule, far too high.", "search": "Paths were searched with the potential PET-MAD (PET-MAD-S 1.6, learned from r²SCAN without spin), with D3(BJ) added. From 6 choices of reacting atoms it relaxed 95 poses with the bonds half made, tried to climb from 2 of them to saddles, and drove the bonds from 10 other starts, and found 10 paths, repeats included. The choices were of these sorts: the group's H leaves with the other site's H; the group's H leaves with the other site's H, and its C atom bonds to that site. 2 of the lowest paths were then tried in DFT. The record gives one that runs downhill from the gas if there is one, and otherwise the lowest, preferring those without side reactions. Each saddle has a negative curvature in DFT, and was followed down on both sides. A lower path, or another reaction altogether, may exist.", "zero_point_terms": "They are harmonic, from the vibrations of 11 atoms at and around the reacting bonds, with all the others held. Each is for r²SCAN+rVV10's own states, and needn't suit a method whose value is between others.", "warnings": "The optimiser's points go through the program's interface for dynamics, which can warn of a trajectory's energy whenever the search jumps to an unrelated structure. A real change of electronic state at a given structure shows against its single point, and is then listed as a doubt."}, "known_errors": ["This sort of step hasn't been checked against measurements. Where 17 of our saddles' energies from the gas were set against experiments, mostly for small molecules on silicon and metals, r²SCAN+rVV10 was off by 0.38 eV on average (70% of their mean size), and too low in 16. On the same structures the error was 0.30 eV (55%) in rev-vdW-DF2, 0.28 eV (51%) in RPBE.", "In 94 random steps of this kind, a second search with two to four times the tries found a path more than 0.1 eV lower, or one with no barrier, in 6, where barriers averaged 1.0 eV. Six slower ones hadn't ended, and neither search can find a mechanism that wasn't among its routes.", "On our structures, mostly of non-metals, VASP's single points repeated 133 of r²SCAN+rVV10's barriers to 0.008 eV on average (1% of their mean size), and 159 reaction energies to 0.012 eV (1%). A finer k-mesh moved such values by under 0.01 eV on average (under 1%), and by 0.17 eV at most.", "Energies are electronic ones, extrapolated to no smearing, with no zero-point, thermal or entropy terms and no spin–orbit coupling. They hold for this slab and coverage, and the slab's size wasn't varied for this case."], "doubts": ["Some of these results are doubtful; see the notes after them."], "reacting_bonds": {"site_and_mechanism": "the group's H leaves with the other site's H", "bonds_to_form": ["H146–H143"], "bonds_to_break": ["C144–H146", "Si12–H143"]}, "outcome": "One saddle was found on the path.", "values": [{"quantity": "barrier", "definition": "The energy of the saddle less that of the surface before the step.", "eV": {"r²SCAN+rVV10": 3.53, "HSE06-D3(BJ)": 3.75, "rev-vdW-DF2": 3.31, "RPBE": 3.35, "ωB97M-V": 4.05}, "agreement": "The slab's 4 methods with dispersion span 0.74 eV, or 21% of r²SCAN+rVV10's value.", "zero_point_term_to_add_eV": {"r²SCAN+rVV10": -0.26}}, {"quantity": "reverse barrier", "definition": "The energy of the saddle less that of the path's end.", "eV": {"r²SCAN+rVV10": 0.23, "HSE06-D3(BJ)": 0.2, "rev-vdW-DF2": 0.02, "RPBE": 0.18, "ωB97M-V": 0.33}, "agreement": "The slab's 4 methods with dispersion span 0.31 eV, or 135% of r²SCAN+rVV10's value.", "zero_point_term_to_add_eV": {"r²SCAN+rVV10": 0.05}}, {"quantity": "reaction energy", "definition": "The energy of the products apart less that of the surface before the step. It's negative where the step releases energy. The surface after was relaxed from this path's end, and may not be in its lowest form.", "eV": {"r²SCAN+rVV10": 3.31, "HSE06-D3(BJ)": 3.59, "rev-vdW-DF2": 3.34, "RPBE": 3.14, "ωB97M-V": 3.77}, "agreement": "The slab's 4 methods with dispersion agree on the sign, and span 0.46 eV, or 14% of r²SCAN+rVV10's value. RPBE, without dispersion, has the same sign as r²SCAN+rVV10.", "zero_point_term_to_add_eV": {"r²SCAN+rVV10": -0.33}}, {"quantity": "reaction energy to the lowest product found", "definition": "The same equation's energy, to the lowest product of a separate search over sites and conformers, which was built by rule and relaxed by DFT. No path to that product was calculated. This case's series take this value. Its route or site, before it relaxed: with the group's C atom bridging its dimer. In it Si11 is bonded to C27, C23 and C144; Si12 is bonded to C28, C24 and C144; C144 is bonded to H147, H146, Si11 and Si12. Its total moment in r²SCAN+rVV10 is 0.0 μB, unlike that of the surface after the step.", "eV": {"r²SCAN+rVV10": 2.25, "HSE06-D3(BJ)": 2.52, "rev-vdW-DF2": 2.02, "RPBE": 2.01, "ωB97M-V": 2.69}, "agreement": "The slab's 4 methods with dispersion agree on the sign, and span 0.67 eV, or 30% of r²SCAN+rVV10's value. RPBE, without dispersion, has the same sign as r²SCAN+rVV10."}, {"quantity": "reaction energy before anything leaves", "definition": "The energy of the path's end less that of the surface before the step.", "eV": {"r²SCAN+rVV10": 3.31, "HSE06-D3(BJ)": 3.55, "rev-vdW-DF2": 3.29, "RPBE": 3.17, "ωB97M-V": 3.73}, "agreement": "The slab's 4 methods with dispersion agree on the sign, and span 0.44 eV, or 13% of r²SCAN+rVV10's value. RPBE, without dispersion, has the same sign as r²SCAN+rVV10.", "zero_point_term_to_add_eV": {"r²SCAN+rVV10": -0.3}}, {"quantity": "desorption energy of what leaves", "definition": "The energy of the products apart less that of the path's end. It includes the surface's relaxation afterwards, and no barrier to it was searched for.", "eV": {"r²SCAN+rVV10": 0.01, "HSE06-D3(BJ)": 0.05, "rev-vdW-DF2": 0.05, "RPBE": -0.03, "ωB97M-V": 0.04}, "agreement": "The slab's 4 methods with dispersion agree on the sign, and span 0.04 eV.", "zero_point_term_to_add_eV": {"r²SCAN+rVV10": -0.03}}], "rate_constants": {"about": "log₁₀ of rates in s⁻¹ over one saddle at one site, by harmonic transition-state theory. Each takes its method's energies, and r²SCAN+rVV10's quantum vibrations of the atoms that the zero-point terms cover, with those under 50 cm⁻¹ raised to that. The spread is that of the methods with dispersion. It isn't the whole error, since tunnelling, other paths, anharmonic motion and the other atoms' entropy are left out. None is given where a barrier is too low for the theory, or from a molecule that the method binds by under 3kT. They haven't been checked against measurements, and aren't rates of growth or etching.", "tables": [{"of": "From the surface before the step over the saddle.", "rates": [{"celsius": 1100, "log10_per_second": {"r²SCAN+rVV10": 2.2, "HSE06-D3(BJ)": 1.4, "rev-vdW-DF2": 3.0, "RPBE": 2.8, "ωB97M-V": 0.3}, "spread_in_decades": 2.7}, {"celsius": 1350, "log10_per_second": {"r²SCAN+rVV10": 4.1, "HSE06-D3(BJ)": 3.4, "rev-vdW-DF2": 4.8, "RPBE": 4.7, "ωB97M-V": 2.5}, "spread_in_decades": 2.3}, {"celsius": 1600, "log10_per_second": {"r²SCAN+rVV10": 5.6, "HSE06-D3(BJ)": 5.0, "rev-vdW-DF2": 6.1, "RPBE": 6.0, "ωB97M-V": 4.2}, "spread_in_decades": 1.9}]}]}, "notes": ["rev-vdW-DF2's values are less sure, since the program warned of the surface after the step (changed order).", "RPBE's values are less sure, since the program warned of the surface after the step (changed order).", "ωB97M-V's values are less sure, since the program warned of the surface after the step (changed order)."], "states": {"about": "All of these are r²SCAN+rVV10's, unless a key names another method. An atom's number is its place in the cell, and a bonded neighbour is any atom within about 1.3 times the sum of the covalent radii, which at a saddle can be a mere contact. Energies count from the surface before the step, with any arriving gas far away. An imaginary wavenumber is from DFT's curvature along a direction that the optimiser's model gave, so its size is a lower limit. Stiff vibrations are the harmonic ones above 1300 cm⁻¹, of the atoms around the reacting bonds alone. Bader's charges are left out where their basins were doubtful, and on a slab with covalent bonds between like atoms, where their signs can mislead. Löwdin's are on another scale, and are too positive by the electrons that their orbitals miss, as their mean shows. Atoms' moments are Hirshfeld's. A slab's gap and edges are those of the whole thin slab at its k-points, surface states and underside included, so they aren't the material's own. Those points omit Γ, so they can overstate even the slab's gap, and serve only to compare states. Where a molecule has no bound empty level, its LUMO is a state of its box. The dipole is the whole cell's, and is positive where its positive end is on top.", "in_order": [{"state": "the surface before the step", "is": "a minimum", "energy_eV": 0.0, "lengths_Å": {"H146–H143": 3.12, "C144–H146": 1.09, "Si12–H143": 1.49}, "stiff_vibrations_per_cm": [1445, 1459, 2186, 3035, 3110, 3127], "bonded_neighbours_Å": {"Si12": "H143 1.49, C24 1.88, C28 1.88, Si11 2.37", "H143": "Si12 1.49", "C144": "H147 1.09, H145 1.09, H146 1.09, Si11 1.88", "H146": "C144 1.09"}, "loewdin_charges_e": {"Si12": 0.63, "H143": -0.08, "C144": -0.75, "H146": 0.22, "mean of all atoms": 0.04}, "gap_eV": {"r²SCAN+rVV10": 2.49, "HSE06-D3(BJ)": 3.04}, "band_edges_from_the_vacuum_eV": {"r²SCAN+rVV10": {"highest_filled": -5.4, "lowest_empty": -2.91}, "HSE06-D3(BJ)": {"highest_filled": -5.73, "lowest_empty": -2.69}}, "dipole_e_Å": 0.22}, {"state": "the path's start", "is": "a minimum", "energy_eV": 0.0, "lengths_Å": {"H146–H143": 3.12, "C144–H146": 1.09, "Si12–H143": 1.49}}, {"state": "the saddle", "is": "a saddle", "energy_eV": 3.53, "lengths_Å": {"H146–H143": 0.81, "C144–H146": 1.86, "Si12–H143": 2.32}, "angles_deg": {"C144–H146–H143": 146, "Si12–H143–H146": 115}, "imaginary_wavenumber_per_cm": 657, "stiff_vibrations_per_cm": [1367, 2961, 3118, 3212], "bonded_neighbours_Å": {"Si12": "C24 1.89, C28 1.89, Si11 2.40", "H143": "H146 0.81", "C144": "H147 1.08, H145 1.08, Si11 1.82", "H146": "H143 0.81"}, "loewdin_charges_e": {"Si12": 0.54, "H143": -0.01, "C144": -0.64, "H146": 0.04, "mean of all atoms": 0.04}, "moments_muB": {"cell": 0.0, "C144": 0.44, "Si12": -0.36}, "gap_eV": {"r²SCAN+rVV10": 1.67, "HSE06-D3(BJ)": 2.1}, "dipole_e_Å": 0.13}, {"state": "the path's end", "is": "a minimum", "energy_eV": 3.31, "lengths_Å": {"H146–H143": 0.74, "C144–H146": 2.85, "Si12–H143": 3.46}, "stiff_vibrations_per_cm": [1370, 3122, 3216, 4382], "bonded_neighbours_Å": {"Si12": "C24 1.89, C28 1.89, Si11 2.43", "H143": "H146 0.74", "C144": "H147 1.08, H145 1.08, Si11 1.82", "H146": "H143 0.74"}, "loewdin_charges_e": {"Si12": 0.49, "H143": 0.04, "C144": -0.6, "H146": 0.03, "mean of all atoms": 0.04}, "moments_muB": {"cell": 0.0, "C144": 0.63, "Si12": -0.51}, "gap_eV": {"r²SCAN+rVV10": 1.58, "HSE06-D3(BJ)": 1.99}, "dipole_e_Å": 0.17}, {"state": "the surface after the step", "is": "a minimum", "stiff_vibrations_per_cm": [1371, 3121, 3216], "bonded_neighbours_Å": {"Si12": "C28 1.89, C24 1.89, Si11 2.42", "C144": "H145 1.08, H147 1.08, Si11 1.82"}, "loewdin_charges_e": {"Si12": 0.49, "C144": -0.6, "mean of all atoms": 0.04}, "moments_muB": {"cell": -2.0, "Si12": -0.64, "C144": -0.64, "Si11": -0.13}, "gap_eV": {"r²SCAN+rVV10": 1.52, "HSE06-D3(BJ)": 1.91}, "band_edges_from_the_vacuum_eV": {"r²SCAN+rVV10": {"highest_filled": -4.91, "lowest_empty": -3.39}, "HSE06-D3(BJ)": {"highest_filled": -5.14, "lowest_empty": -3.23}}, "dipole_e_Å": 0.18}, {"state": "the leaving gas", "is": "a molecule of H₂", "lengths_Å": {"H146–H143": 0.74}, "stiff_vibrations_per_cm": [4436], "bonded_neighbours_Å": {"H143": "H146 0.74", "H146": "H143 0.74"}, "loewdin_charges_e": {"H143": 0.04, "H146": 0.04, "mean of all atoms": 0.04}, "homo_lumo_gap_eV": {"r²SCAN+rVV10": 10.91, "HSE06-D3(BJ)": 11.49}}]}, "structures": {"about": "Positions in Å of the reacting groups and the atoms that hold them, with the vacuum along +z. The slab is periodic in its plane, so two bonded atoms may be printed a cell apart. The minima and saddles are r²SCAN+rVV10's.", "the path's start": "Si11 6.52 6.16 13.84; Si12 8.89 6.16 13.77; C24 9.22 4.61 12.75; C28 9.22 7.71 12.75; H143 9.60 6.16 15.08; C144 5.88 6.16 15.61; H145 5.27 5.27 15.82; H146 6.73 6.15 16.29; H147 5.27 7.04 15.82", "the saddle": "Si11 6.46 6.16 13.82; Si12 8.87 6.16 13.79; C24 9.23 4.61 12.76; C28 9.23 7.70 12.76; H143 8.37 6.16 16.05; C144 5.85 6.16 15.53; H145 5.55 5.24 16.03; H146 7.58 6.16 16.23; H147 5.55 7.07 16.03", "the path's end": "Si11 6.47 6.16 13.82; Si12 8.90 6.16 13.80; C24 9.22 4.61 12.75; C28 9.22 7.70 12.75; H143 8.60 6.15 17.24; C144 5.68 6.15 15.45; H145 5.49 5.24 16.00; H146 7.86 6.15 17.30; H147 5.49 7.07 16.00"}, "notes_on_the_results": {"doubts": ["On this path the group's C atom doesn't bond to the site that has lost its H. So the path's reaction energy, and any reverse barrier, are those of a form that lies well above the lowest product.", "The total spin changes between the path's end and the products apart. The crossing between the spin states wasn't calculated, and may lie higher or slow the step.", "The single point of the surface after the step has a force of 0.19 eV/Å, where the run that made its structure had 0.03.", "The program warned of the electronic state or energy of the surface after the step (changed order)."]}, "run_times": ["relaxations with the learned potential PET-MAD and D3(BJ) (147 atoms): 44 s on 8 vCPUs (AMD EPYC).", "search for the step's paths with the learned potential PET-MAD and D3(BJ) (147 atoms): 2,054 s on 16 vCPUs (AMD EPYC).", "r²SCAN+rVV10 relaxation in our DFT code, with the learned potential PET-MAD choosing the steps, 9 runs (145 to 147 atoms): 119 to 711 s each on 16 vCPUs (AMD EPYC, AMD EPYC 9755, Intel Xeon).", "r²SCAN+rVV10 single point in our DFT code, with a search for lower electronic states, 15 runs (145 to 147 atoms): 181 to 971 s each on 16 vCPUs (AMD EPYC, AMD EPYC 9755, Intel Xeon, Intel Xeon Platinum 8488C).", "r²SCAN+rVV10 search for saddles and their ends in our DFT code, with the learned potential PET-MAD choosing the steps, 2 runs (147 atoms): 2,043 to 17,008 s each on 16 vCPUs (AMD EPYC, Intel Xeon).", "r²SCAN+rVV10 relaxation of a molecule in our DFT code, with the learned potential PET-MAD choosing the steps (2 atoms): 17 s on 8 vCPUs (Intel Xeon).", "r²SCAN+rVV10 single point of a molecule in our DFT code, with a search for lower electronic states (2 atoms): 23 s on 8 vCPUs (Intel Xeon).", "rev-vdW-DF2 single point in our DFT code, with a search for lower electronic states, 3 runs (145 to 147 atoms): 295 to 359 s each on 16 vCPUs (AMD EPYC 9755, Intel Xeon).", "RPBE single point in our DFT code, with a search for lower electronic states, 3 runs (145 to 147 atoms): 53 to 530 s each on 16 vCPUs (AMD EPYC, AMD EPYC 9755).", "HSE06-D3(BJ) single point in our DFT code, with a search for lower electronic states (145 atoms): 1,413 s on 16 vCPUs (AMD EPYC 9755).", "a run of our DFT code that needed more memory (145 atoms): 5,839 s on 16 vCPUs (AMD EPYC 9755).", "ωB97M-V single point in our DFT code, with a search for lower electronic states, 3 runs (145 to 147 atoms): 71 to 164 s each on one H100.", "rev-vdW-DF2 single point of a molecule in our DFT code, with a search for lower electronic states (2 atoms): 21 s on 8 vCPUs (Intel Xeon).", "RPBE single point of a molecule in our DFT code, with a search for lower electronic states (2 atoms): 11 s on 8 vCPUs (Intel Xeon).", "HSE06-D3(BJ) single point of a molecule in our DFT code, with a search for lower electronic states (2 atoms): 20 s on 8 vCPUs (Intel Xeon).", "ωB97M-V single point of a molecule in our DFT code, with a search for lower electronic states (2 atoms): 55 s on 8 vCPUs (Intel Xeon).", "HSE06-D3(BJ) single point in our DFT code, with a search for lower electronic states, 2 runs (145 to 147 atoms): 23 to 24 s each on one H100.", "rev-vdW-DF2 single points on 3 structures in our DFT code, with a search for lower electronic states (147 atoms): 417 s on 16 vCPUs (AMD EPYC).", "RPBE single points on 3 structures in our DFT code, with a search for lower electronic states (147 atoms): 543 s on 16 vCPUs (Intel Xeon).", "HSE06-D3(BJ) single points on 3 structures in our DFT code, with a search for lower electronic states (147 atoms): 65 s on one H100.", "ωB97M-V single points on 3 structures in our DFT code, with a search for lower electronic states (147 atoms): 277 s on one H100.", "r²SCAN+rVV10 force constants by finite differences in our DFT code, 4 runs (145 to 147 atoms): 1,056 to 6,033 s each on 16 vCPUs (AMD EPYC 9755, Intel Xeon).", "r²SCAN+rVV10 force constants by finite differences in our DFT code (2 atoms): 30 s on 8 vCPUs (Intel Xeon).", "search for the lowest product with the learned potential PET-MAD and D3(BJ) (147 atoms): 263 s on 16 vCPUs (AMD EPYC)."]}